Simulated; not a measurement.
{"formula": "Ni8Zn2In", "space_group": "C2/m", "property": "magnetic ground state among collinear orders", "method": {"name": "r²SCAN", "program": "dft", "known_error": "On metals of V to Ni other than oxides and halides in our tests, it told rightly whether a magnet has a net moment or is an antiferromagnet in 82 of 96, made strong magnets' net moments 14% too large on average, and gave moments to 13 of 22 that have no magnetic order. Its competing phases and elements may have used any of our builds. Put on one zero, their energies agreed within 0.13 meV per atom in nine of ten, but about one magnetic run in fifty ended in another state."}, "notes": ["The moments are spins alone, and a site's is that within a sphere whose radius is about 0.4 of its atom's shortest bond.", "A label such as Ni1 counts that element's sites, in the structure's order.", "Moments that are too large can reverse the polarisation's sign, as they do in iron.", "In our tests r²SCAN made most magnetic metals' net moments too large, a few by over half. A weak moment can be several times too large, and even a large one may not be real."], "caution": "Some of these results are doubtful; see the notes after them.", "values": {"magnetic_order": "ferromagnetic", "kind_of_order_is_decided_in_this_method": false, "net_moment_μB_per_formula_unit": 2.49, "magnetisation_T": 0.23, "site_moments_μB": {"Ni1": 0.36, "Ni2": 0.38, "Ni3": 0.34, "Ni4": 0.35}, "spin_polarisation_at_fermi_level_percent": -39, "list_of_orders": [{"order": "parallel spins", "energy_meV_per_magnetic_atom": 0}, {"order": "spins opposed in all of the Ni2–Ni3 pairs at 2.46 Å, none of the Ni1–Ni2 pairs at 2.48 Å, none of the Ni1–Ni1 pairs at 2.50 Å, none of the Ni3–Ni4 pairs at 2.68 Å and all of the Ni1–Ni3 pairs at 3.46 Å", "energy_meV_per_magnetic_atom": 2.1}, {"order": "spins opposed in none of the Ni2–Ni3 pairs at 2.46 Å, all of the Ni1–Ni2 pairs at 2.48 Å, none of the Ni1–Ni1 pairs at 2.50 Å and all of the Ni1–Ni3 pairs at 3.46 Å (0.3 μB on only 3/4 of the Ni)", "energy_meV_per_magnetic_atom": 3.0}]}, "structure": {"cell": {"a": 12.919, "b": 3.623, "c": 5.685, "beta": 105.47}, "sites": [["Ni", "4i", 0.0921, 0, 0.4673], ["Ni", "4i", 0.1849, 0, 0.91], ["Ni", "4i", 0.3582, 0, 0.8072], ["Ni", "4i", 0.4543, 0, 0.2871], ["Zn", "4i", 0.2736, 0, 0.3554], ["In", "2a", 0, 0, 0]], "relaxed_in": "r²SCAN", "starting_structure": "a calculated one from the Alexandria database"}, "ground_state": {"method": "r²SCAN", "program": "dft", "energy_above_hull_meV_per_atom": 60}, "notes_on_the_results": {"notes": ["By their coarse meshes of k-points, the list's energies can be several meV off.", "The polarisation is averaged over about 0.1 eV, and is negative since it favours the minority spin.", "The magnetic order is undecided, since the lowest states are too close to rank with confidence. One of them has opposed spins and no net moment, and the values are for another. DFT often gives a metal weak moments that the real one lacks, so this one's may not be real.", "This is the lowest state found from 41 collinear starts. The list's distances and energies, per Ni, are from rougher runs with fewer k-points, on the structure relaxed from parallel spins. With the two compared states relaxed and with the full k-points, the best other state lies 2.3 meV per Ni higher. The list leaves out further states, from +3.8 up."]}}